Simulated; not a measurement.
{"formula": "TmMnO3", "space_group": "Pnma", "property": "infrared spectrum", "method": {"name": "r²SCAN+U (U = 1.7 eV on Mn), from the harmonic vibrations at Γ and the Born charges, with those charges from Berry phases, and with the electronic permittivity in HSE06", "program": "our DFT code", "known_error": "In our tests of r²SCAN on 200 measured infrared and Raman lines of 41 crystals, half of the frequencies were within 1.6% and nine in ten within 7%, soft ones worst, but no intensity was compared with a measurement; none of those tests used our PAW files with 4f in the core or was on a magnet."}, "notes": ["In our tests HSE06's electronic permittivity was 5% below the measured one in MnO, and 7 to 25% below PBEsol+U's in four oxides.", "By symmetry, the optical modes are 7Ag + 5B1g + 7B2g + 5B3g, seen in Raman spectra alone; 9B1u + 7B2u + 9B3u, seen in infrared spectra alone; and 8Au, seen in neither.", "Only a few kinds of bond are examined in naming a mode's motion, so it may also stretch others.", "The lines are at their harmonic, transverse frequencies. Stability away from Γ wasn't calculated. Intensities are areas, averaged over directions and for a mole of the formula as it's written. A relative one has the largest as 100, and is null where symmetry forbids the line. Brackets give the direction of the field that is absorbed. Only the main shares of the kinetic energy are given.", "The remaining notes are on the crystal's structure and ground state.", "A real form can lie above another if it is made at high pressure or temperature. DFT can also misrank two forms, as r²SCAN puts rutile above anatase, and hcp Co above bcc.", "Tm is calculated as trivalent, with its 4f electrons held in the core, so their moment and levels are left out. Its PAW file is pslibrary's, regenerated with an added f projector that was set by agreement with VASP.", "Tm's empty 4f level may really lie below the conduction band, and narrow the gap.", "In our tests on oxides, the gap in r²SCAN with a U missed measured ones by 0.5 eV on average, and was about as often too wide as too narrow.", "r²SCAN+U can choose the wrong magnetic order, or give one to a crystal that really has none."], "caution": "The crystal's structure or ground state is in some doubt; see the notes after the results.", "structure": {"cell": {"a": 5.778, "b": 7.32, "c": 5.205}, "sites": [["Tm", "4c", 0.0856, 0.25, 0.4806], ["Mn", "4a", 0, 0, 0], ["O", "4c", 0.4546, 0.25, 0.6239], ["O", "8d", 0.1713, 0.5581, 0.6978]], "relaxed_in": "r²SCAN+U (U = 1.7 eV on Mn)", "starting_structure": "a calculated one from the Materials Project"}, "values": {"infrared_active_lines": 25, "strongest_line_cm-1": 376, "its_intensity_km_per_mol": 625, "total_intensity_km_per_mol": 4030, "highest_polar_longitudinal_frequency_cm-1": 714, "lines": [{"frequency_cm-1": 78, "symmetry": "Au", "relative_intensity": null, "raman_active": false, "kinetic_energy": "Tm 84%"}, {"frequency_cm-1": 96, "symmetry": "B3u (∥ a)", "relative_intensity": 0, "raman_active": false, "kinetic_energy": "Tm 79%, Mn 16%"}, {"frequency_cm-1": 110, "symmetry": "Ag", "relative_intensity": null, "raman_active": true, "kinetic_energy": "Tm 97%"}, {"frequency_cm-1": 112, "symmetry": "B2g", "relative_intensity": null, "raman_active": true, "kinetic_energy": "Tm 97%"}, {"frequency_cm-1": 119, "symmetry": "B3g", "relative_intensity": null, "raman_active": true, "kinetic_energy": "Tm 95%"}, {"frequency_cm-1": 120, "symmetry": "B1u (∥ c)", "relative_intensity": 0, "raman_active": false, "kinetic_energy": "Tm 80%, Mn 16%"}, {"frequency_cm-1": 138, "symmetry": "Ag", "relative_intensity": null, "raman_active": true, "kinetic_energy": "Tm 95%"}, {"frequency_cm-1": 139, "symmetry": "B1g", "relative_intensity": null, "raman_active": true, "kinetic_energy": "Tm 90%"}, {"frequency_cm-1": 148, "symmetry": "B2u (∥ b)", "relative_intensity": 27, "raman_active": false, "kinetic_energy": "O 43%, Tm 31%, Mn 26%"}, {"frequency_cm-1": 156, "symmetry": "Au", "relative_intensity": null, "raman_active": false, "kinetic_energy": "O 48%, Mn 48%"}, {"frequency_cm-1": 165, "symmetry": "B2g", "relative_intensity": null, "raman_active": true, "kinetic_energy": "Tm 99%"}, {"frequency_cm-1": 178, "symmetry": "B1u (∥ c)", "relative_intensity": 32, "raman_active": false, "kinetic_energy": "O 34%, Tm 33%, Mn 33%"}, {"frequency_cm-1": 180, "symmetry": "B2u (∥ b)", "relative_intensity": 0, "raman_active": false, "kinetic_energy": "Mn 83%, O 15%"}, {"frequency_cm-1": 204, "symmetry": "Au", "relative_intensity": null, "raman_active": false, "kinetic_energy": "Mn 82%"}, {"frequency_cm-1": 205, "symmetry": "B3u (∥ a)", "relative_intensity": 4, "raman_active": false, "kinetic_energy": "Mn 55%, Tm 36%"}, {"frequency_cm-1": 235, "symmetry": "B1u (∥ c)", "relative_intensity": 34, "raman_active": false, "kinetic_energy": "Mn 79%", "motion": "stretches Mn–O"}, {"frequency_cm-1": 257, "symmetry": "B3u (∥ a)", "relative_intensity": 53, "raman_active": false, "kinetic_energy": "O 50%, Mn 48%"}, {"frequency_cm-1": 271, "symmetry": "B1g", "relative_intensity": null, "raman_active": true, "kinetic_energy": "O 94%"}, {"frequency_cm-1": 272, "symmetry": "Au", "relative_intensity": null, "raman_active": false, "kinetic_energy": "Mn 68%, O 30%"}, {"frequency_cm-1": 287, "symmetry": "B3u (∥ a)", "relative_intensity": 1, "raman_active": false, "kinetic_energy": "Mn 46%, O 39%"}, {"frequency_cm-1": 291, "symmetry": "B2u (∥ b)", "relative_intensity": 0, "raman_active": false, "kinetic_energy": "Mn 69%, O 30%", "motion": "stretches Mn–O"}, {"frequency_cm-1": 294, "symmetry": "Ag", "relative_intensity": null, "raman_active": true, "kinetic_energy": "O 95%"}, {"frequency_cm-1": 311, "symmetry": "Au", "relative_intensity": null, "raman_active": false, "kinetic_energy": "O 61%, Mn 39%"}, {"frequency_cm-1": 313, "symmetry": "B1u (∥ c)", "relative_intensity": 5, "raman_active": false, "kinetic_energy": "O 49%, Mn 43%"}, {"frequency_cm-1": 322, "symmetry": "B3g", "relative_intensity": null, "raman_active": true, "kinetic_energy": "O 96%"}, {"frequency_cm-1": 334, "symmetry": "B2u (∥ b)", "relative_intensity": 8, "raman_active": false, "kinetic_energy": "O 51%, Mn 45%"}, {"frequency_cm-1": 334, "symmetry": "Ag", "relative_intensity": null, "raman_active": true, "kinetic_energy": "O 99%"}, {"frequency_cm-1": 339, "symmetry": "B2g", "relative_intensity": null, "raman_active": true, "kinetic_energy": "O 98%"}, {"frequency_cm-1": 339, "symmetry": "B3u (∥ a)", "relative_intensity": 3, "raman_active": false, "kinetic_energy": "O 83%"}, {"frequency_cm-1": 340, "symmetry": "B1u (∥ c)", "relative_intensity": 12, "raman_active": false, "kinetic_energy": "O 92%"}, {"frequency_cm-1": 345, "symmetry": "B2g", "relative_intensity": null, "raman_active": true, "kinetic_energy": "O 99%"}, {"frequency_cm-1": 346, "symmetry": "B1g", "relative_intensity": null, "raman_active": true, "kinetic_energy": "O 98%"}, {"frequency_cm-1": 359, "symmetry": "B3g", "relative_intensity": null, "raman_active": true, "kinetic_energy": "O 99%", "motion": "stretches Mn–O"}, {"frequency_cm-1": 371, "symmetry": "B3u (∥ a)", "relative_intensity": 78, "raman_active": false, "kinetic_energy": "O 53%, Mn 46%"}, {"frequency_cm-1": 376, "symmetry": "B2u (∥ b)", "relative_intensity": 100, "raman_active": false, "kinetic_energy": "O 78%, Mn 21%"}, {"frequency_cm-1": 406, "symmetry": "Au", "relative_intensity": null, "raman_active": false, "kinetic_energy": "O 88%"}, {"frequency_cm-1": 409, "symmetry": "Ag", "relative_intensity": null, "raman_active": true, "kinetic_energy": "O 98%"}, {"frequency_cm-1": 412, "symmetry": "B1u (∥ c)", "relative_intensity": 31, "raman_active": false, "kinetic_energy": "Mn 70%, O 29%", "motion": "stretches Mn–O"}, {"frequency_cm-1": 465, "symmetry": "B3g", "relative_intensity": null, "raman_active": true, "kinetic_energy": "O 100%"}, {"frequency_cm-1": 475, "symmetry": "B1g", "relative_intensity": null, "raman_active": true, "kinetic_energy": "O 100%", "motion": "stretches Mn–O"}, {"frequency_cm-1": 482, "symmetry": "B2g", "relative_intensity": null, "raman_active": true, "kinetic_energy": "O 100%"}, {"frequency_cm-1": 488, "symmetry": "B1u (∥ c)", "relative_intensity": 74, "raman_active": false, "kinetic_energy": "O 87%"}, {"frequency_cm-1": 500, "symmetry": "Ag", "relative_intensity": null, "raman_active": true, "kinetic_energy": "O 100%", "motion": "stretches Mn–O"}, {"frequency_cm-1": 518, "symmetry": "B3u (∥ a)", "relative_intensity": 4, "raman_active": false, "kinetic_energy": "O 94%"}, {"frequency_cm-1": 524, "symmetry": "Ag", "relative_intensity": null, "raman_active": true, "kinetic_energy": "O 100%"}, {"frequency_cm-1": 531, "symmetry": "B3u (∥ a)", "relative_intensity": 24, "raman_active": false, "kinetic_energy": "O 71%, Mn 28%", "motion": "stretches Mn–O"}, {"frequency_cm-1": 544, "symmetry": "B2u (∥ b)", "relative_intensity": 1, "raman_active": false, "kinetic_energy": "O 76%, Mn 24%", "motion": "stretches Mn–O"}, {"frequency_cm-1": 545, "symmetry": "Au", "relative_intensity": null, "raman_active": false, "kinetic_energy": "O 72%, Mn 28%", "motion": "stretches Mn–O"}, {"frequency_cm-1": 546, "symmetry": "B2g", "relative_intensity": null, "raman_active": true, "kinetic_energy": "O 100%"}, {"frequency_cm-1": 550, "symmetry": "B1u (∥ c)", "relative_intensity": 0, "raman_active": false, "kinetic_energy": "O 98%"}, {"frequency_cm-1": 578, "symmetry": "Au", "relative_intensity": null, "raman_active": false, "kinetic_energy": "O 86%", "motion": "stretches Mn–O"}, {"frequency_cm-1": 582, "symmetry": "B2u (∥ b)", "relative_intensity": 73, "raman_active": false, "kinetic_energy": "O 89%", "motion": "stretches Mn–O"}, {"frequency_cm-1": 583, "symmetry": "B1u (∥ c)", "relative_intensity": 59, "raman_active": false, "kinetic_energy": "O 76%, Mn 23%", "motion": "stretches Mn–O"}, {"frequency_cm-1": 587, "symmetry": "B3u (∥ a)", "relative_intensity": 19, "raman_active": false, "kinetic_energy": "O 78%, Mn 22%", "motion": "stretches Mn–O"}, {"frequency_cm-1": 595, "symmetry": "B2g", "relative_intensity": null, "raman_active": true, "kinetic_energy": "O 100%", "motion": "stretches Mn–O"}, {"frequency_cm-1": 597, "symmetry": "B3g", "relative_intensity": null, "raman_active": true, "kinetic_energy": "O 100%", "motion": "stretches Mn–O"}, {"frequency_cm-1": 626, "symmetry": "B1g", "relative_intensity": null, "raman_active": true, "kinetic_energy": "O 98%", "motion": "stretches Mn–O"}]}, "ground_state": {"method": "r²SCAN+U", "program": "our DFT code", "energy_above_hull_meV_per_atom": 30, "magnetic_order_without_4f_moments": "ferromagnetic"}, "notes_on_the_results": {"notes": ["The Born charges, as means over directions and each element's atoms, are 3.77 for Tm, 3.29 for Mn and −2.35 for O. A line's dipole needn't follow from the mean Born charges, since their principal values run from −3.04 to −1.80 for O.", "The remaining notes are on the crystal's structure and ground state.", "The crystal lies 30 meV per atom above another structure of this formula, one from the Materials Project in space group P6_3cm.", "The gap depends on the magnetic order: on the k-points of the final runs in r²SCAN+U, an order with opposed spins at +3.8 meV per Mn has a gap about 0.8 eV wider than the given order's."]}, "run_times": {"this_property": ["Our DFT code, r²SCAN+U finite-difference Γ-point phonons with their ground state (20 atoms, 180 k-points, spin-polarised): 8.4 min on 16 vCPUs (AMD EPYC).", "Our DFT code, r²SCAN+U single point with Berry-phase polarisation, 18 runs (20 atoms, 245 k-points, spin-polarised): 11 s to 1.9 min each on 16 vCPUs, summing to 24 min.", "Our DFT code, HSE06 single point (20 atoms, 36 k-points, spin-polarised): 3.3 min on 16 vCPUs (Intel Xeon).", "Our DFT code, HSE06 DFPT permittivity and Born charges with their ground state (20 atoms, 36 k-points, 144-point k-mesh for the field's response in a reduced basis, 12-point k-mesh for the exact exchange in that response, spin-polarised): 2.5 h on 32 vCPUs (Intel Xeon).", "Together these used 88 vCPU-hours."]}}